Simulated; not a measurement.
{"formula": "C9H7FeO4", "space_group": "P-1", "property": "band gap under pressure", "method": {"name": "r²SCAN+rVV10, from cells of slightly less and more volume with the shape and atoms relaxed, at 0 K", "program": "dft", "known_error": "In our tests of r²SCAN on nine mostly stiff crystals without moments, the gap's dE/d ln V was on average 1.0 eV from the measured one and its dE/dP 7 meV per GPa, though a soft crystal's error per GPa can be many times that."}, "notes": ["Its molecules, chains or layers are only weakly bound to one another, so the modulus, and any slope per GPa, is rough.", "The remaining notes are on the crystal's structure and ground state.", "In a crystal of molecules, the gap in r²SCAN+rVV10 was typically 35 to 45% narrower than by G₀W₀ in our tests."], "caution": "Some of these results are doubtful; see the notes after them.", "values": {"gap_slope_with_pressure_meV_per_GPa": 11.3, "gap_slope_with_log_volume_eV": -0.18, "least_direct_gap_slope_with_log_volume_eV": -0.28, "hydrostatic_bulk_modulus_GPa": 16.0}, "structure": {"cell": {"a": 6.449, "b": 6.648, "c": 9.909, "alpha": 88.9, "beta": 87.16, "gamma": 74.06}, "sites": [["Fe", "2i", 0.0013, 0.4863, 0.3743], ["H", "2i", 0.1071, 0.4787, 0.8954], ["H", "2i", 0.178, 0.8014, 0.7539], ["H", "2i", 0.1693, 0.0342, 0.3948], ["H", "2i", 0.1719, 0.0232, 0.9816], ["H", "2i", 0.3845, 0.9538, 0.0977], ["H", "2i", 0.411, 0.8169, 0.942], ["H", "2i", 0.4512, 0.2607, 0.3473], ["C", "2i", 0.0038, 0.4215, 0.1715], ["C", "2i", 0.033, 0.7506, 0.7545], ["C", "2i", 0.1489, 0.1644, 0.3251], ["C", "2i", 0.1669, 0.6027, 0.4873], ["C", "2i", 0.1893, 0.2756, 0.6485], ["C", "2i", 0.2129, 0.4402, 0.2028], ["C", "2i", 0.2983, 0.8962, 0.0223], ["C", "2i", 0.3, 0.2815, 0.2992], ["C", "2i", 0.3247, 0.5899, 0.1476], ["O", "2i", 0.1918, 0.752, 0.0847], ["O", "2i", 0.3013, 0.6926, 0.4759], ["O", "2i", 0.3112, 0.1162, 0.6679], ["O", "2i", 0.4831, 0.4321, 0.8446]], "relaxed_in": "r²SCAN+rVV10", "starting_structure": "a measured one from the Crystallography Open Database"}, "ground_state": {"method": "r²SCAN+rVV10", "program": "dft", "energy_above_hull_meV_per_atom": 270, "band_gap_eV": 2.14, "magnetic_order": "none"}, "notes_on_the_results": {"notes": ["With 2% less and more volume (steps of 0.02 in ln V), and the shape and atoms relaxed, the pressure changes by +0.35 and −0.29 GPa, which is a bulk modulus of 16.0 GPa. Each 1% of volume changes a by 0.32%, b by 0.43% and c by 0.27%, and the angles too.", "The r²SCAN+rVV10 gap changes by +4 meV when squeezed and by −3 meV when stretched, so dE/d ln V is −0.18 eV and dE/dP is 11.3 meV per GPa.", "The least direct gap changes by +6 meV when squeezed and by −5 meV when stretched, so its dE/d ln V is −0.28 eV and its dE/dP is 17.2 meV per GPa.", "A slope of under 1 eV in the volume is within the method's error, so even its sign is unsure."]}, "run_times": {"this_property": ["r²SCAN+rVV10 relaxation in a fixed cell, 11 runs (42 atoms, 100 k-points): from 19 s (4 steps) to 3.0 min (10 steps) on 16 vCPUs, summing to 16 min.", "r²SCAN+rVV10 single point with band energies, 3 runs (42 atoms, 24 k-points, bands at 79 k-points): 9 to 34 s each on 16 vCPUs, summing to 68 s.", "Together these used 4.5 vCPU-hours."]}}